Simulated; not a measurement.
{"formula": "BaNiGe", "space_group": "Pnma", "property": "core-level shift in X-ray photoemission", "of": {"line": "Ge 3d", "reference": "germanium, in space group 227"}, "method": {"name": "r²SCAN without spin–orbit coupling, with a core electron lifted to the Fermi level on one atom in a supercell of 48 atoms, and the valence electrons relaxed (ΔSCF). Our own script subtracts the reference crystal's result", "program": "VASP 6.6.1, with our DFT code and pydefect 0.10.1 for a charged supercell's images", "known_error": "In our tests on 43 lines of metals it missed the measured shifts by 0.3 eV on average, and Pd's and Pt's in intermetallics were about 0.6 too high."}, "notes": ["The reference is counted from its valence band's top, so the shift is higher than it would be from its Fermi level, by up to its gap. The reference's hole is corrected for its periodic images, and that is subtracted with it.", "A positive shift is a higher binding energy than the reference's. The initial-state part is from the level's depth in the ground state, and the screening part is positive where the hole is screened less well than in the reference. Satellites, vibrations and surfaces are left out.", "The level's depth is from the crystal's own cell, and the screening part from two runs of the supercell with the same settings, with the hole and without. There the hole's atom is a species of its own, and the others may have softer PAW files.", "The reference was calculated at its measured structure."], "structure": {"cell": {"a": 6.014, "b": 4.175, "c": 12.05}, "sites": [["Ba", "4c", 0.1184, 0.25, 0.1484], ["Ni", "4c", 0.0944, 0.25, 0.4594], ["Ge", "4c", 0.3716, 0.25, 0.8811]], "relaxed_in": "r²SCAN", "starting_structure": "a measured one from the Crystallography Open Database"}, "values": {"binding_energy_from_the_fermi_level_eV": 28.01, "binding_energy_shift_eV": -1.35, "initial_state_part_eV": -0.93, "screening_part_eV": -0.42, "counted_from": "the Fermi level", "reference_counted_from": "the valence band's top"}, "ground_state": {"method": "r²SCAN", "program": "our DFT code", "energy_above_hull_meV_per_atom": 0, "magnetic_order": "none"}, "run_times": {"this_property": ["Our DFT code, r²SCAN DFPT permittivity and Born charges with their ground state (2 atoms, 9×9×9 k-mesh, further k-points of its own for the field's response): 6 s on 4 vCPUs (AMD EPYC).", "pydefect, image-charge correction: 3 s on 4 vCPUs (AMD EPYC).", "Its runs, timed or not, include those on its reference."]}}